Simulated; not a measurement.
{"subject": "ZnO with Be on 2.78% of the Zn sites (1.2×10²¹ cm⁻³)", "series": ["Dopants on 2.78% of the Zn sites of ZnO (1.2×10²¹ cm⁻³)", "Be on Zn in ZnO"], "host": {"name": "ZnO", "space_group": "P6_3mc", "conventional_vectors_ang": {"a": [3.235, 0.0, 0.0], "b": [-1.618, 2.802, 0.0], "c": [0.0, 0.0, 5.212]}, "about": "Its lattice was relaxed beforehand in our DFT code, with r²SCAN.", "conduction_edge_at": "Γ", "valence_edge_at": "Γ"}, "cell": {"about": "One neutral dopant in a periodic cell with the undoped lattice, so the dopants form an ordered array, all of them substitutional, with no pairs, clusters or compensating defects. It doesn't show whether so much can be dissolved, or how much of it would be active in a real sample. In particular, one neutral dopant can't form a negative DX centre by taking another's electron.", "formula": "Zn35O36Be", "nearest_dopants_apart_ang": 9.7, "vectors_ang": [[9.706, 0.0, 0.0], [4.853, 8.406, 0.0], [0.0, 0.0, 10.423]]}, "structure": {"method": "r²SCAN in VASP 6.6.1 (our patched build), on a k-mesh of 3×3×3, through Γ, with our own optimiser. PBEsol first relaxed 6 starts with no symmetry in a cell of 72 atoms: the dopant on its site, with its neighbours moved out or in, with a bond broken in either of two ways, and shaken. r²SCAN then relaxed the lowest few there, each with the symmetry that it nearly had, and the best once more with no symmetry and a bond stretched. A form with less symmetry is taken only if it's lower by about 0.03 eV. In r²SCAN, a dopant whose valence differs from the replaced atom's began with a moment, and unless one is given lost it, or was lower without it. A hybrid's own relaxation, which wasn't run, might trap a carrier that this leaves free.", "site": "Zn site, beside 4 O", "point_group": "3m", "keeps_the_site's_symmetry": true, "dopant's_move_ang": 0.02, "bonds_ang": ["O 1.695", "O 1.721", "O 1.721", "O 1.721"], "the_replaced_atom's_bonds_ang": ["O 1.971", "O 1.971", "O 1.971", "O 1.978"], "atoms_near_the_dopant_ang": ["Be 0.000 0.000 0.000", "O 0.000 0.000 1.695", "O -1.410 -0.814 -0.558", "O 0.000 1.628 -0.558", "O 1.410 -0.814 -0.558", "Zn -1.578 -0.911 2.514", "Zn 0.000 1.822 2.514", "Zn 1.578 -0.911 2.514", "Zn -1.580 -0.912 -2.552", "Zn 0.000 1.824 -2.552", "Zn 1.580 -0.912 -2.552", "Zn 1.588 2.754 -0.031", "Zn -1.591 -2.753 -0.031", "Zn 3.180 -0.002 -0.031", "Zn 1.591 -2.753 -0.031", "Zn -3.180 -0.002 -0.031", "Zn -1.588 2.754 -0.031", "O 0.000 0.000 -3.285", "O 1.617 2.800 1.948", "O -1.616 -2.800 1.948", "O 3.233 0.000 1.948", "O 1.616 -2.800 1.948", "O -1.617 2.800 1.948", "O -3.233 0.000 1.948", "O 3.233 1.867 -0.660", "O 0.000 -3.733 -0.660", "O -3.233 1.867 -0.660"]}, "lattice_strain": {"method": "r²SCAN in VASP 6.6.1 (our patched build): the doped cell's stress, less the undoped cell's and corrected for the plane waves' cutoff and the forces left on its atoms, over the host's stiffness. This is the strain that would free the cell, to first order, averaged over the dopant's orientations. It includes the free carriers' own effect. The bands below are at the undoped lattice, and the gap's further change is the undoped host's under this strain, in r²SCAN.", "known_error": "Against measured lattices, for 17 dopants in Si, Ge, diamond, GaAs, GaSb and two oxides, the median error in the strain over the dopants' density was 0.25 Å³, or 9%, with every sign right, which passed our check. In those oxides, Nb's in SrTiO₃ was 1% too large, and Sn's in In₂O₃ 37% too small. It has no layered host.", "mean_linear_strain_percent": -0.469, "by_axis_percent": {"across c": -0.472, "along c": -0.461}, "linear_strain_over_the_dopants'_density_ang3": -3.99, "gap's_further_change_eV": 0.021}, "bands": {"method": "Each method is a self-consistent run in VASP 6.6.1 (our patched build) on the structure above, with a Gaussian smearing of 0.08 eV and no spin–orbit coupling. Our own script unfolds its orbitals by projecting them on the host's Bloch states. A doped cell's band edge is where most of the weight of the host's edge state has gone, so the dopant's own states may lie in the gap beyond it. Where the dopant splits degenerate states, an edge or valley is the mean of those that fold onto one k-point of the cell. Changes are from the same cell with no dopant, and an edge's own shift is against the mean potential at the cores of the host's atoms beyond the dopant's neighbours. A share on an atom is that of the weight within all the atoms' spheres. Carriers count as free where over half of their orbital (or 35%, if that gives a whole number of them) lies on the host's few states nearest the edge, or nearly all on its nearest dozen, and the edge itself holds some. Two filled orbitals that share one such state evenly count as one. The plane waves reach 430 eV, with the PAW files Be_GW, O_GW and Zn_GW. The array folds host states near the conduction edge onto each other, and the dopant's self-consistent potential mixes them. The scattering potential is the root-mean-square matrix element between those that first become nearly level, about 1.05 eV from the edge and 0.60 Å⁻¹ apart, times the cell's volume. Where a second band is nearly level at the same wavevector, the mean includes the element with it too, which may be zero by symmetry. In the Born approximation the rate of scattering between them goes as its square. It isn't a mobility, and says nothing of scattering between other states. It's left out where the dopant mixes them strongly with further levels.", "known_error": "For 11 isovalent dopants in tetrahedral hosts and In₂O₃, HSE06's change of gap, with the lattice free, always had the measured sign, and a median error of 0.02 eV, or 18% (15 to 34% in the meta-GGAs). It missed our check on the differences between one host's dopants. In our tests on F in ZnO and Al in Si, a cutoff of 620 eV with finer grids moved the meta-GGAs' change of gap, Fermi level and mass by at most 1%. For Al in 54 atoms of Si, a finer k-mesh moved HSE06's by 3%, 1% and under 1%. The array's shape matters. For 147 dopants in two shapes of cell, scaled to one concentration, r²SCAN's change of gap differed by a median of 0.012 eV (28% of it), and for one in ten by over 0.04 eV, or more than its own size.", "HSE06, a screened hybrid": {"k_mesh": "2×2×2, shifted off Γ", "spin": "It was run without spin.", "outcome": "It gives no free carriers.", "undoped_gap_eV": 2.514, "gap_change_eV": 0.043, "conduction_edge": {"shift_eV": 0.013, "weight_kept_percent": 100, "on_the_dopant_percent": 0.7}, "valence_edge": {"shift_eV": -0.031, "weight_kept_percent": 94, "on_the_dopant_percent": 0.0}, "gap_between_the_cell's_filled_and_empty_bands_at_the_k_points_run_eV": 2.558, "conduction_band_at_the_level_that_one_electron_for_each_dopant_would_reach": {"slope_over_the_undoped_band's": 0.99, "with_only_the_seven_nearest_put_down_to_the_array": 0.99, "with_the_array's_own_slowing": 0.98, "weight_kept_percent": 98, "on_the_dopant_percent": 0.5, "on_the_replaced_atom_when_undoped_percent": 1.3}, "scattering_potential_for_electrons_eV_ang3": 41.0}, "r²SCAN, a meta-GGA": {"k_mesh": "4×4×4, shifted off Γ", "spin": "It was run without spin.", "outcome": "It gives no free carriers.", "undoped_gap_eV": 1.232, "gap_change_eV": 0.057, "conduction_edge": {"shift_eV": 0.017, "weight_kept_percent": 100, "on_the_dopant_percent": 0.8}, "valence_edge": {"shift_eV": -0.04, "weight_kept_percent": 93, "on_the_dopant_percent": 0.0}, "gap_between_the_cell's_filled_and_empty_bands_at_the_k_points_run_eV": 1.289, "conduction_band_at_the_level_that_one_electron_for_each_dopant_would_reach": {"slope_over_the_undoped_band's": 0.99, "with_only_the_seven_nearest_put_down_to_the_array": 0.99, "with_the_array's_own_slowing": 0.98, "weight_kept_percent": 98, "on_the_dopant_percent": 0.4, "on_the_replaced_atom_when_undoped_percent": 1.2}, "scattering_potential_for_electrons_eV_ang3": 36.0}, "TASK, a meta-GGA made for band gaps": {"k_mesh": "4×4×4, shifted off Γ", "spin": "It was run without spin.", "outcome": "It gives no free carriers.", "undoped_gap_eV": 2.069, "gap_change_eV": 0.059, "conduction_edge": {"shift_eV": 0.018, "weight_kept_percent": 100, "on_the_dopant_percent": 0.7}, "valence_edge": {"shift_eV": -0.041, "weight_kept_percent": 93, "on_the_dopant_percent": 0.0}, "gap_between_the_cell's_filled_and_empty_bands_at_the_k_points_run_eV": 2.128, "conduction_band_at_the_level_that_one_electron_for_each_dopant_would_reach": {"slope_over_the_undoped_band's": 0.99, "with_only_the_seven_nearest_put_down_to_the_array": 0.99, "with_the_array's_own_slowing": 0.98, "weight_kept_percent": 98, "on_the_dopant_percent": 0.4, "on_the_replaced_atom_when_undoped_percent": 1.2}, "scattering_potential_for_electrons_eV_ang3": 43.0}, "LAK, a meta-GGA made for gaps and bonding": {"k_mesh": "4×4×4, shifted off Γ", "spin": "It was run without spin.", "outcome": "It gives no free carriers.", "undoped_gap_eV": 1.465, "gap_change_eV": 0.052, "conduction_edge": {"shift_eV": 0.013, "weight_kept_percent": 100, "on_the_dopant_percent": 0.8}, "valence_edge": {"shift_eV": -0.039, "weight_kept_percent": 93, "on_the_dopant_percent": 0.0}, "gap_between_the_cell's_filled_and_empty_bands_at_the_k_points_run_eV": 1.516, "conduction_band_at_the_level_that_one_electron_for_each_dopant_would_reach": {"slope_over_the_undoped_band's": 0.99, "with_only_the_seven_nearest_put_down_to_the_array": 0.99, "with_the_array's_own_slowing": 0.98, "weight_kept_percent": 98, "on_the_dopant_percent": 0.4, "on_the_replaced_atom_when_undoped_percent": 1.2}, "scattering_potential_for_electrons_eV_ang3": 37.0}, "agreement": "The methods agree on the number of free carriers. At the undoped lattice the gap widens in HSE06, r²SCAN, TASK and LAK."}, "run_times": ["PBEsol relaxation of a doped cell in VASP, 6 runs (72 atoms): 429 to 1,458 s each on 8 vCPUs (AMD EPYC, Intel Xeon).", "r²SCAN relaxation of a doped cell in VASP, 2 runs (72 atoms): 831 to 1,735 s each on 32 vCPUs (AMD EPYC, Intel Xeon).", "r²SCAN stress of the doped cell in VASP (72 atoms): 1,606 s on 16 vCPUs (AMD EPYC).", "r²SCAN stress of the undoped cell in VASP (72 atoms): 1,327 s on 16 vCPUs (AMD EPYC).", "r²SCAN bands of the doped cell in VASP (72 atoms): 564 s on 32 vCPUs (AMD EPYC).", "r²SCAN bands of the undoped cell in VASP (72 atoms): 397 s on 32 vCPUs (AMD EPYC).", "TASK bands of the doped cell in VASP (72 atoms): 970 s on 32 vCPUs (AMD EPYC).", "TASK bands of the undoped cell in VASP (72 atoms): 701 s on 32 vCPUs (AMD EPYC).", "LAK bands of the doped cell in VASP (72 atoms): 898 s on 32 vCPUs (AMD EPYC).", "LAK bands of the undoped cell in VASP (72 atoms): 556 s on 32 vCPUs (AMD EPYC).", "HSE06 bands of the doped cell in VASP (72 atoms): 3,829 s on 32 vCPUs (AMD EPYC).", "HSE06 bands of the undoped cell in VASP (72 atoms): 3,887 s on 32 vCPUs (Intel Xeon)."]}